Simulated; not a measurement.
{"property": "capture of carriers at a defect's level", "host": "diamond", "formula": "C", "space_group": "Fd-3m", "defect": "Be on a site of C", "symbol": "Be_C", "level": "(+1/0)", "series": ["Capture at the levels of Be_C in diamond", "Capture at the (+1/0) level of Be_C in diamond, alone and with a neighbouring defect", "Capture at the (+1/0) level of defects on a site of C in diamond", "Capture at the (+1/0) level of Be on a group-IV site, in several hosts"], "method": "Every value is calculated by DFT, and not measured, in our plane-wave PAW DFT code. Each is under its method's name: the screened hybrid HSE06; DD-r²SCAN, which is r²SCAN with a share of 1/ε∞ = 0.173 of unscreened exact exchange; the middle-range hybrid HISS; or plain r²SCAN, whose gap is too narrow. The cell has 216 sites, on r²SCAN's lattice, with a shifted 2×2×2 k-mesh and smooth cutoffs centred on 390 eV (HSE06, DD-r²SCAN, HISS and r²SCAN). Each charge's start came from a search of many sites, shapes and spins in r²SCAN and HSE06, on an earlier build. HSE06 relaxed those starts. To find two states that a downhill path joins, one charge's structure is then given the other charge and relaxed. Each method relaxed both states at those spins, and followed each along the line through the minima, with closed shells kept unpolarised. Lower electronic states were searched for at both minima's structures, and not at the other points. The points take a looser SCF tolerance than the default, which moved a test's energy by under 0.2 meV. Where the carrier leaves its orbital on the defect, the difference of the two curves is extended as a straight line. Levels have Kumagai and Oba's correction (Phys. Rev. B 89, 195205), and count from that method's own band edges. Cross-sections follow Alkauskas, Yan and Van de Walle (Phys. Rev. B 90, 075202), on each method's anharmonic curves. All take HSE06's electron–phonon coupling with the bands within 26 meV of the edge, uncorrected for the cell's charge, and a point charge's Sommerfeld factor at HSE06's harmonic mean mass. That analysis is by our own code. There is no spin–orbit coupling, dispersion term, vibrational entropy or narrowing of the gap by vibrations.", "lab_check": {"result": "This kind missed most of the marks that were set before it was compared with measurements. Only its levels passed. The figures are HSE06's, mostly for Si, Ge and GaN, and no gate oxide or silicon nitride was checked.", "levels": "Passed in HSE06 and DD-r²SCAN, and missed in the other two. 55 of 57 were found, and missed by 0.13 eV on average (10% of the gap), and by up to 0.67. DD-r²SCAN's missed by 0.13, HISS's by 0.18 and r²SCAN's by 0.28. Differences within a host missed by 0.14 eV, which is 90% of their mean size, though those over 0.2 eV had the right sign in 93% of pairs. The only three in oxides (Ga₂O₃ and ZnO) were all about 0.4 eV too shallow (34 to 71% of their depth). HSE06's gaps of GaN and AlN are 8% too narrow, and the other hybrids' 5 to 16% too wide. Oxides' gaps may be further off.", "relaxation_energies": "Missed. 20 were too large by 0.17 eV on average (53% of the measured mean), as an offset and not a factor, and the other hybrids' were larger still. In GaN about 0.07 eV of that comes from how the measured ones are defined. Changes within a host were good to 28%, and those over 0.1 eV had the right sign in 96% of pairs. Ten phonon energies were 37% too low, largely as they leave out the ions beyond the cell.", "light": "Missed. All 16 energies were too low, by 0.45 eV on average (17%; DD-r²SCAN's missed by 12% and HISS's by 11%) and by up to 1.3 in ZnO, though changes over 0.2 eV within a host all had the right sign. Ten widths in GaN were within 11% on average, but their order was unreliable.", "cross_sections": "Missed badly. 30 of 44 got a value. The 16 that release under three times their relaxation energy were off by a median factor of 10, and by up to 10⁵. The other 14 were off by a median factor of about 6,000, and by up to 10¹⁰ or more, nearly all too low, as were all 7 at attractive centres.", "barriers": "Missed. The cross-sections' own had a value for only 11, which missed by 0.02 eV on average, or as much as their size. Of the 16 classical barriers on the curves, 8 were under 0.1 eV, and the rest were 0.12 to 2.3 eV. So a high barrier or a small cross-section here doesn't show that the real capture is slow."}, "known_error": "A random sample, of 69 levels of 25 defects, was repeated in HSE06 in a cell about twice as large, at one k-point. In gaps over 2 eV the levels moved by 0.3% of the gap on average, the relaxation energies by 1.5% of their mean and the barriers by 5% of theirs. In narrower gaps those were 1.3%, 7% and 27%, the last mostly in a few cases. Cross-sections typically moved under twofold, but at worst by over 10⁵ (in Ge). By the later, fuller set of those repeats, about one in nine distances between the minima, and one in seven Huang–Rhys factors, moved by 10% or more. Searching 26 crossings in all coordinates changed their barriers by about 20% of their mean, and lowered 5 by over 0.1 eV. In a small cell, VASP's HSE06 repeated 172 sums of the two relaxation energies to 0.3% of their mean in the wider gaps, and to 0.5% in the narrower. In one more it ended in another electronic state, and was 55% higher. A barrier that rests on an extended curve is rough. Searching 61 defects again, with three times the random moves, found a lower state at 7 of their 183 stable charges (4%).", "definitions": "Q is the mass-weighted distance along the straight line from the higher charge's minimum (x = 0) to the lower's (x = 1). A charge's relaxation energy is its energy at the other's structure above its own minimum. Its phonon energy is from the cell's curvature along Q about that minimum, and its Huang–Rhys factor counts the phonons in its relaxation. A barrier on the curves is the least classical energy at which the two states meet, with the carrier at its band's edge. Tunnelling or a crossing off the line can make a real activation energy far lower, and a repulsive centre's field adds to it. Marcus's is (released − λ)²/4λ, for the mean relaxation energy λ, where the two are within twofold. A capture is inverted if it releases more than the final charge's relaxation energy. Light's energies are vertical ones, between the level and that band's edge. They're given where they lie in the gap and both charges keep the carrier on the defect, and don't show that it glows. A width is at half height, for a Gaussian. It takes one vibration along the line for all those in the cell, and so is narrower than they would give wherever soft and stiff ones both take part. A cross-section is for direct capture by many phonons alone, into one final structure, and is the coefficient over √(3kT/m), with the density-of-states mass. It leaves out capture through excited or hydrogen-like states, other vibrations, Auger capture and light, so a real one can be far larger. The carrier is taken to be in its band, though many oxides trap holes by themselves. A host's atom between the sites, with an empty site beside it, has sometimes just swung aside by about 1 Å, with its bonds whole. A small v is a vacancy.", "notes_with_values_in_HSE06_unless_they_name_another_method": ["Some of these results are doubtful; see the notes after them."], "band_gap_eV": {"HSE06": 5.29, "DD-r²SCAN": 5.59, "HISS": 6.02, "r²SCAN": 4.36}, "level_above_valence_band_eV": {"HSE06": 0.1, "DD-r²SCAN": 0.22, "HISS": 0.24, "r²SCAN": -0.14}, "distance_between_the_minima_u½Å": {"HSE06": 0.42, "DD-r²SCAN": 0.42, "HISS": 0.46, "r²SCAN": 0.38}, "longest_move_of_an_atom_Å": {"HSE06": 0.08, "DD-r²SCAN": 0.08, "HISS": 0.09, "r²SCAN": 0.08}, "states": [{"charge": 1, "net_spin_μB": 3, "structure_in_HSE06": "One Be lies on a 4-fold site of C, with 4 C at 1.70 Å.", "relaxation_energy_eV": {"HSE06": 0.24, "DD-r²SCAN": 0.24, "HISS": 0.29}, "phonon_energy_meV": {"HSE06": 103, "DD-r²SCAN": 103, "HISS": 104}, "Huang_Rhys_factor": {"HSE06": 2.3, "DD-r²SCAN": 2.3, "HISS": 2.8}}, {"charge": 0, "net_spin_μB": 2, "structure_in_HSE06": "One Be lies on a 4-fold site of C, with 4 C at 1.59 to 1.72 Å.", "relaxation_energy_eV": {"HSE06": 0.28, "DD-r²SCAN": 0.31, "HISS": 0.36, "r²SCAN": 0.13}, "phonon_energy_meV": {"HSE06": 125, "DD-r²SCAN": 127, "HISS": 127}, "Huang_Rhys_factor": {"HSE06": 2.3, "DD-r²SCAN": 2.4, "HISS": 2.8}}], "electron_capture": {"reaction": "Be_C(+1) + e⁻ → Be_C(0)", "centre": "attractive", "energy_released_eV": {"HSE06": 5.19, "DD-r²SCAN": 5.37, "HISS": 5.78, "r²SCAN": 4.49}, "barrier_rests_on_an_extended_curve_in": "HSE06, DD-r²SCAN and HISS", "barrier_on_the_curves_eV": {"HSE06": "over 2.5", "DD-r²SCAN": "over 2.5", "HISS": "over 2.5"}, "Marcus's_barrier_eV": {"HSE06": "over 2.5", "DD-r²SCAN": "over 2.5", "HISS": "over 2.5"}, "emitted_light_eV": {"HSE06": 4.91, "DD-r²SCAN": 5.06, "HISS": 5.42}, "its_width_at_0_K_eV": {"DD-r²SCAN": 0.46, "HISS": 0.5}, "doubts_on_the_cross_section": "In HSE06 the capture releases over three times its relaxation energy, where one vibration gives far too little, and other routes usually take over. An attractive centre often captures much faster through its hydrogen-like states.", "direct_multiphonon_cross_section_at_300_K_cm²": {"HSE06": "under 1e-24", "DD-r²SCAN": "under 1e-24", "HISS": "under 1e-24"}, "in_HSE06": {"coupling_eV_per_u½Å": 0.015, "coupling_taken_at": "Be_C(0)", "Sommerfeld_factor_at_300_K": 17.0}}, "hole_capture": {"reaction": "Be_C(0) + h⁺ → Be_C(+1)", "centre": "neutral", "energy_released_eV": {"HSE06": 0.1, "DD-r²SCAN": 0.22, "HISS": 0.24, "r²SCAN": -0.14}, "barrier_on_the_curves_eV": {"HSE06": 0.02, "DD-r²SCAN": 0.0, "HISS": 0.0}, "Marcus's_barrier_eV": {"HSE06": 0.02, "DD-r²SCAN": 0.0, "HISS": 0.01}, "absorbed_light_that_frees_the_carrier_eV": {"HSE06": 0.38, "DD-r²SCAN": 0.52, "HISS": 0.6}, "no_cross_section": "No usable electron–phonon coupling was obtained."}, "agreement_between_methods": {"the_level_lies": {"in the gap's lower half": "HSE06, DD-r²SCAN and HISS", "outside the gap": "r²SCAN"}, "the_lower_barrier_on_the_curves_is": {"the hole's": "HSE06, DD-r²SCAN and HISS"}, "the_electron's_capture_is": {"inverted": "HSE06, DD-r²SCAN and HISS"}, "the_hole's_capture_is": {"not inverted": "HSE06, DD-r²SCAN and HISS"}, "range_of_λ_among_the_hybrids_as_percent_of_its_mean": 23}, "atoms_in_HSE06": {"orbital_that_takes_the_carrier": "By Löwdin's projections at x = 0.5 and one k-point, which can make like atoms differ, it has 33% on C3 (mostly p) and 6% on C4 (mostly p), and 12% on the half of the atoms that is furthest from the defect.", "bonds_and_near_distances_that_change_most_Å_from_+1_to_0": ["C3–Be1 1.705 → 1.590", "C10–C6 1.553 → 1.526", "C9–C7 1.553 → 1.526", "C8–C5 1.553 → 1.526", "C1–Be1 1.704 → 1.720", "C4–Be1 1.705 → 1.721"], "columns": "atom | place at x = 0, in Å from the defect's middle | move to x = 1, in Å | moments at x = 0 and 1, in μB", "nearest_atoms": ["Be1 | 0.00 0.00 0.00 | 0.05 0.05 0.05 | 0.23 0.16", "C1 | -0.98 -0.98 0.98 | 0.00 0.00 -0.03 | 0.30 0.29", "C2 | 0.98 -0.98 -0.98 | -0.03 0.00 0.00 | 0.30 0.29", "C3 | 0.98 0.98 0.98 | -0.02 -0.02 -0.02 | 0.30 0.03", "C4 | -0.98 0.98 -0.98 | 0.00 -0.03 0.00 | 0.30 0.30", "C5 | 1.79 0.00 1.79 | 0.01 0.02 0.01 | 0.04 0.01", "C6 | 0.00 1.79 1.79 | 0.02 0.01 0.01 | 0.04 0.01", "C7 | 1.79 1.79 0.00 | 0.01 0.01 0.02 | 0.04 0.01", "C8 | 2.69 0.90 2.69 | 0.00 -0.01 0.00 | 0.04 0.00", "C9 | 2.69 2.69 0.90 | 0.00 0.00 -0.01 | 0.04 0.00", "C10 | 0.90 2.69 2.69 | -0.01 0.00 0.00 | 0.04 0.00"]}, "curves_in_HSE06": {"columns": "x | Q in u½Å | the cell's energy in eV above its own minimum, of Be_C(+1) | of Be_C(0). Brackets mark a point that the curve leaves out, as one charge's electrons are changing their state there or before it, and a dash one that wasn't obtained.", "points": ["-3.86 | -1.61 | 2.569 | –", "-2.72 | -1.13 | 1.371 | –", "-1.71 | -0.71 | 0.576 | –", "-0.79 | -0.33 | 0.130 | (0.358)", "0.00 | 0.00 | 0.000 | (0.283)", "0.25 | 0.10 | 0.014 | 0.170", "0.50 | 0.21 | 0.057 | 0.078", "0.75 | 0.31 | 0.130 | 0.020", "1.00 | 0.42 | 0.235 | 0.000", "1.67 | 0.70 | (0.678) | 0.156", "2.29 | 0.96 | (1.279) | 0.626", "2.88 | 1.20 | – | 1.428", "3.47 | 1.45 | – | 2.634"]}, "host_crystal": {"primitive_cell_Å": ["0.0000 1.7799 -1.7799", "-1.7799 -1.7799 0.0000", "0.0000 1.7799 1.7799"], "supercell_matrix": [[-3, 0, 3], [-3, 0, -3], [-3, -6, -3]], "nearest_image_Å": 10.7, "means_over_directions_in_r²SCAN": {"optical_permittivity": 5.78, "static_permittivity": 5.78}, "masses_of_one_band_and_valley_in_HSE06": {"electron": {"density_of_states": 0.48, "harmonic_mean": 0.37}, "hole": {"density_of_states": 0.61, "harmonic_mean": 0.33}}}, "notes_on_the_results": {"notes_with_values_in_HSE06_unless_they_name_another_method": ["In the search for starts Be_C(0) had another spin within 0.1 eV, so its spin is undecided.", "In HSE06 the carrier changes its orbital on the defect between the minima. The curves keep to one orbital, so barriers beyond that change are less sure.", "In r²SCAN the level lies outside the gap, so one of the two charges would give up its carrier to a band.", "In r²SCAN the two states didn't keep one localised orbital and their own minima along the line, so there are no curves."]}, "run_times": ["HSE06 relaxation and search for lower electronic states in our DFT code, 3 runs (216 atoms): 25 to 64 s each on one H200.", "HSE06 in our DFT code: both charges' relaxations, the points of both curves, and the searches for lower electronic states (216 atoms): 245 s on one H200.", "HSE06 relaxation of the perfect supercell, and band edges in the primitive cell, in our DFT code (216 atoms): 9 s on one H200.", "HSE06 electron–phonon couplings with the band edges in our DFT code (216 atoms): 78 s on one H200.", "DD-r²SCAN in our DFT code: both charges' relaxations, the points of both curves, and the searches for lower electronic states (216 atoms): 309 s on one H200.", "DD-r²SCAN relaxation of the perfect supercell, and band edges in the primitive cell, in our DFT code (216 atoms): 15 s on one H200.", "HISS in our DFT code: both charges' relaxations, the points of both curves, and the searches for lower electronic states (216 atoms): 297 s on one H200.", "HISS relaxation of the perfect supercell, and band edges in the primitive cell, in our DFT code (216 atoms): 27 s on one H200.", "r²SCAN in our DFT code: both charges' relaxations, the points of both curves, and the searches for lower electronic states (216 atoms): 1,692 s on 32 vCPUs (Intel Xeon).", "r²SCAN relaxation of the perfect supercell, and band edges in the primitive cell, in our DFT code (216 atoms): 27 s on 32 vCPUs (Intel Xeon)."]}